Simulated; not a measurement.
{"formula": "CaBiF5", "space_group": "P2_1/c", "property": "elastic stiffness", "method": {"name": "r²SCAN, from the stresses under small strains with the atoms relaxed, at 0 K", "program": "dft", "known_error": "In our tests of r²SCAN on semiconductors and insulators without moments, the bulk modulus was typically 6% from the measured one (167 crystals), and the shear modulus 4%, mostly too high (57)."}, "notes": ["The values leave out spin–orbit coupling.", "The remaining notes are on the crystal's structure and ground state.", "Without spin–orbit coupling, the gap in r²SCAN of a compound of Pb, Bi or Po can be far wider than the real one, as it is in PbTe and Bi₂Te₃.", "With spin–orbit coupling a gap in r²SCAN is usually too narrow, so it needn't be nearer the real one than the gap without."], "caution": "Some of these results are doubtful; see the notes after them.", "structure": {"cell": {"a": 4.615, "b": 11.413, "c": 7.622, "beta": 91.79}, "sites": [["Ca", "4e", 0.0492, 0.0154, 0.2505], ["Bi", "4e", 0.4474, 0.2459, 0.0343], ["F", "4e", 0.1479, 0.2273, 0.2451], ["F", "4e", 0.1613, 0.0929, 0.525], ["F", "4e", 0.155, 0.094, 0.9789], ["F", "4e", 0.3659, 0.6367, 0.7469], ["F", "4e", 0.3931, 0.6061, 0.2711]], "relaxed_in": "r²SCAN", "starting_structure": "a calculated one from the Alexandria database"}, "values": {"bulk_modulus_GPa": null, "shear_modulus_GPa": null, "young_modulus_GPa": null, "poisson_ratio": null, "elastically_stable": null, "elastic_constants_GPa": null, "density_g_per_cm3": 5.69}, "ground_state": {"method": "r²SCAN", "program": "dft", "energy_above_hull_meV_per_atom": 39, "magnetic_order": "none"}, "notes_on_the_results": {"notes": ["A strain of about 1% moves atoms by up to 0.38 Å, too far for the stresses to be taken as linear in it, so there are no reliable elastic constants. The crystal is very soft along that motion, or unstable. Atoms of the site F1, counting that element's sites in the structure's order, move furthest, one of them roughly along [101], under the strain ε₂ = −1%, ε₄ = +1.5% (x along a and y in the plane of a and b).", "A linear fit to the stresses all the same gives, in GPa, C₁₁ = 27.6, C₁₂ = 25.5, C₁₃ = 36.8, C₂₂ = 37.4, C₂₃ = 36.0, C₃₃ = 87.6, C₄₄ = 26.1, C₅₅ = 17.7, C₆₆ = 41.2, C₁₅ = 0.3, C₂₅ = −1.7, C₃₅ = 3.5, C₄₆ = −6.7 (atoms relaxed under strains of about 1%, x along a and y in the plane of a and b). Hill's mean of those gives a bulk modulus of 32.0 GPa and a shear modulus of 14.7 GPa. These numbers may be far off, and don't count as results."]}, "run_times": {"this_property": ["r²SCAN relaxation in a fixed cell for the elastic constants, 8 runs (28 atoms, 48 k-points): from 15 s (5 steps) to 47 s (7 steps) on 16 vCPUs (AMD EPYC), summing to 4.0 min."]}}